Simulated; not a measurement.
{"formula": "Hf2VGa2", "space_group": "P4/mbm", "property": "altermagnetism and spin splitting", "method": {"name": "r²SCAN", "program": "dft", "known_error": "Its classing of a given order agreed with a second analysis for all 137 antiferromagnets in our tests, so it is as sure as the calculated order and structure."}, "notes": ["In the calculated order, spins are opposed in all of the V–V pairs at 3.75 Å and in none at 4.87 Å. The real crystal's pattern can be another.", "The values leave out spin–orbit coupling.", "The remaining notes are on the crystal's structure and ground state.", "r²SCAN can give a metal moments that are too large, or that the real one lacks, and can choose the wrong order."], "values": {"is_altermagnet": false, "largest_spin_moment_within_a_sphere_μB": 2.17, "best_other_order_less_best_altermagnet_meV_per_magnetic_atom": -123}, "structure": {"cell": {"a": 6.893, "c": 3.754}, "sites": [["Hf", "4g", 0.1754, 0.6754, 0], ["V", "2b", 0, 0, 0.5], ["Ga", "4h", 0.3729, 0.8729, 0.5]], "relaxed_in": "r²SCAN", "starting_structure": "a calculated one from the Alexandria database"}, "ground_state": {"method": "r²SCAN", "program": "dft", "energy_above_hull_meV_per_atom": 12, "magnetic_order": "antiferromagnetic"}, "notes_on_the_results": {"notes": ["It isn't an altermagnet, since a translation takes one spin's atoms to the other's, which makes the two spins' bands the same at every k-point. Of the orders that were searched, the best altermagnet lies 123 meV per V higher. That compares the best order of each sort on the structure and k-points of the search's rougher runs, and so leaves out what each gains by relaxing."]}}